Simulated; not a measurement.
{"material": "amorphous Ca₀.₆Si₀.₄O₁.₄ on Si", "family": "amorphous insulators on silicon, germanium and other cubic channels", "design": {"channel": "Si", "host": "Ca", "guest": "Si", "share": 0.4, "nitrogen": 0}, "what": "one periodic stack of amorphous Ca₀.₆Si₀.₄O₁.₄ and Si(001), with two interfaces", "formula": "Ca31O89Si109", "method": "A stack is periodic, with two abrupt interfaces on Si(001), and has no native oxide, interlayer, hydrogen or fixed charge. The insulator has just enough extra anions to take the electrons of the faces' cut bonds. The insulator was melted and quenched between the faces by the learned potential PET-MAD, with every mass set to 25 u, under restraints that keep the channel whole, its back bonds free of anions, the anions apart and the film unpolarised. Then r²SCAN relaxed it for up to about eight steps at one k-point, with the channel's inner planes held, and lined up the two sides by the potentials at their atoms. The insulator's edges are medians over 6 cells of the glass alone, which PET-MAD quenched and r²SCAN relaxed. They are from PBE0 with 1/ε∞ of exact exchange, in one snapshot of PET-MAD's zero-point and 300 K vibrations. The channel's edges are HSE06's at r²SCAN's lattice, with the valence edge raised as spin–orbit coupling raises r²SCAN's. The code is our DFT code, but for the channel's lattice and spin–orbit shift and the glass's ε∞, which are VASP's.", "check_against_measurements": {"summary": "This method failed its check, against internal photoemission from one group on 12 channels and photoemission from seven groups on silicon. Between channels, a change in the insulator's conduction edge over the channel's valence edge was 0.68 eV off (root mean square), where 0.5 was allowed and predicting no change gives 0.70. A change of insulator was 0.69 eV off for electrons, against 0.64, and 0.87 for holes, against 0.92. Without silica, both were about twice as far off as predicting no change. Against internal photoemission, the conduction edges of insulators other than silica lay 0.5 eV too low on silicon, on average, and 0.5 eV too high on germanium. Barriers for holes were 0.7 eV too high on average, and Al₂O₃'s and HfO₂'s on silicon 0.9 to 2.3 eV too high. Nine of the alloy channels weren't compared, SiGe among them. The channel's gap, which the barrier for electrons subtracts, is unchecked, as are the density, the permittivity and the bonds.", "properties": {}}, "caveats": ["The potential feels no long-range field, and it sets where the ions near the interface end up, and so the interface's dipole. Melting eight pairs again in r²SCAN moved their mean barriers by up to 0.7 eV, and the standard errors leave that out.", "A stack has a gap if r²SCAN gives it over 0.3 eV at its one k-point. The others are averaged in, and the mean is unsound if they are the majority.", "By our own rule, a cell is partly crystallised if its cations' strongest Bragg peak is over half a perfect crystal's. Glassy ones have 0.15 to 0.4 of it, and some lie between.", "The hybrid's gaps of these glasses can miss those of real films by about 2 eV either way. Silica's is 9.9 eV against a measured 8.9 (Afanas'ev and Stesmans, 2000)."], "this_stack": {"electron_barrier_ev": 1.948, "hole_barrier_ev": 3.71, "r2scan_gap_at_one_k_point_ev": 0.833}, "mean_of_all_stacks": {"electron_barrier_ev": 1.886, "hole_barrier_ev": 3.772, "percent_with_a_gap": 100.0}, "partly_crystallised": false, "strongest_bragg_peak_of_the_cations": 0.141, "mean_atom_of_the_channel_faces": {"bonds_to_insulator_anions": 2.0, "bonds_to_insulator_cations": 0.0, "bonds_along_the_face": 0.0, "share_with_under_four_bonds": 0.0}, "largest_force_left_ev_angstrom": 0.152, "quench_ps": 13.8, "structure_from_learned_potential": {"lattice_angstrom": [[10.88, 0.0, 0.0], [0.0, 10.88, 0.0], [0.0, 0.0, 33.61]], "sites_fractional": [["Si", 0.9856, 0.9842, 0.4119], ["Si", 0.2779, 0.2655, 0.4027], ["Si", 0.0159, 0.5287, 0.4069], ["Si", 0.2296, 0.7312, 0.4064], ["Si", 0.5247, 0.0267, 0.4051], ["Si", 0.7265, 0.2392, 0.4092], ["Si", 0.4823, 0.4873, 0.4033], ["Si", 0.7722, 0.7799, 0.4094], ["Si", 0.122, 0.3754, 0.3678], ["Si", 0.3817, 0.1253, 0.3625], ["Si", 0.123, 0.8787, 0.3673], ["Si", 0.374, 0.6304, 0.3644], ["Si", 0.6271, 0.3767, 0.3646], ["Si", 0.8746, 0.1268, 0.3697], ["Si", 0.6328, 0.8821, 0.3658], ["Si", 0.8731, 0.6332, 0.3666], ["Si", 0.9983, 0.2494, 0.3265], ["Si", 0.2496, 0.9993, 0.3249], ["Si", 0.0016, 0.7526, 0.3247], ["Si", 0.2483, 0.5, 0.3248], ["Si", 0.5031, 0.2537, 0.3228], ["Si", 0.7554, 0.0051, 0.3247], ["Si", 0.504, 0.7547, 0.3252], ["Si", 0.7523, 0.5034, 0.325], ["Si", 0.125, 0.125, 0.2832], ["Si", 0.375, 0.375, 0.2832], ["Si", 0.125, 0.625, 0.2832], ["Si", 0.375, 0.875, 0.2832], ["Si", 0.625, 0.125, 0.2832], ["Si", 0.875, 0.375, 0.2832], ["Si", 0.625, 0.625, 0.2832], ["Si", 0.875, 0.875, 0.2832], ["Si", 0.0, 0.0, 0.2428], ["Si", 0.25, 0.25, 0.2428], ["Si", 0.0, 0.5, 0.2428], ["Si", 0.25, 0.75, 0.2428], ["Si", 0.5, 0.0, 0.2428], ["Si", 0.75, 0.25, 0.2428], ["Si", 0.5, 0.5, 0.2428], ["Si", 0.75, 0.75, 0.2428], ["Si", 0.125, 0.375, 0.2023], ["Si", 0.375, 0.125, 0.2023], ["Si", 0.125, 0.875, 0.2023], ["Si", 0.375, 0.625, 0.2023], ["Si", 0.625, 0.375, 0.2023], ["Si", 0.875, 0.125, 0.2023], ["Si", 0.625, 0.875, 0.2023], ["Si", 0.875, 0.625, 0.2023], ["Si", 0.0, 0.25, 0.1618], ["Si", 0.25, 0.0, 0.1618], ["Si", 0.0, 0.75, 0.1618], ["Si", 0.25, 0.5, 0.1618], ["Si", 0.5, 0.25, 0.1618], ["Si", 0.75, 0.0, 0.1618], ["Si", 0.5, 0.75, 0.1618], ["Si", 0.75, 0.5, 0.1618], ["Si", 0.125, 0.125, 0.1214], ["Si", 0.375, 0.375, 0.1214], ["Si", 0.125, 0.625, 0.1214], ["Si", 0.375, 0.875, 0.1214], ["Si", 0.625, 0.125, 0.1214], ["Si", 0.875, 0.375, 0.1214], ["Si", 0.625, 0.625, 0.1214], ["Si", 0.875, 0.875, 0.1214], ["Si", 0.0006, 0.9983, 0.0808], ["Si", 0.2484, 0.2536, 0.0809], ["Si", 0.9982, 0.5021, 0.0795], ["Si", 0.2502, 0.7485, 0.0798], ["Si", 0.5035, 0.9983, 0.0805], ["Si", 0.749, 0.2505, 0.0796], ["Si", 0.4996, 0.4998, 0.0815], ["Si", 0.7481, 0.7524, 0.0815], ["Si", 0.1237, 0.3786, 0.0385], ["Si", 0.3822, 0.1306, 0.0425], ["Si", 0.1247, 0.8724, 0.0392], ["Si", 0.3764, 0.6215, 0.0399], ["Si", 0.6237, 0.3797, 0.0399], ["Si", 0.8738, 0.1211, 0.0399], ["Si", 0.6271, 0.8736, 0.0385], ["Si", 0.8684, 0.6286, 0.0404], ["Si", 0.0197, 0.2265, 0.0011], ["Si", 0.2411, 0.0225, 0.0043], ["Si", 0.9768, 0.7648, 0.9991], ["Si", 0.2737, 0.4785, 0.9981], ["Si", 0.484, 0.2712, 0.9992], ["Si", 0.7729, 0.9774, 0.9971], ["Si", 0.5167, 0.7284, 0.9996], ["Si", 0.7272, 0.5234, 0.9989], ["Si", 0.3959, 0.9191, 0.561], ["Si", 0.1303, 0.9538, 0.8666], ["O", 0.0532, 0.4708, 0.791], ["O", 0.5053, 0.8014, 0.761], ["Ca", 0.2066, 0.7594, 0.7069], ["Si", 0.4027, 0.4504, 0.5671], ["O", 0.268, 0.9142, 0.5867], ["O", 0.0812, 0.8796, 0.8287], ["O", 0.175, 0.3515, 0.7298], ["Ca", 0.9445, 0.2537, 0.6708], ["O", 0.8043, 0.8648, 0.7355], ["Si", 0.2636, 0.4403, 0.7042], ["O", 0.2823, 0.7414, 0.6421], ["O", 0.7568, 0.868, 0.5826], ["O", 0.1392, 0.1004, 0.8595], ["O", 0.5057, 0.8466, 0.5846], ["Si", 0.4054, 0.9565, 0.8635], ["Ca", 0.703, 0.4479, 0.627], ["Si", 0.6361, 0.8796, 0.6108], ["O", 0.621, 0.779, 0.6467], ["O", 0.0994, 0.3413, 0.6357], ["O", 0.0869, 0.2296, 0.7874], ["O", 0.2727, 0.9091, 0.7512], ["Ca", 0.1047, 0.68, 0.8098], ["Ca", 0.4567, 0.5406, 0.8037], ["O", 0.4632, 0.9632, 0.4435], ["Ca", 0.4637, 0.6536, 0.6283], ["Si", 0.2526, 0.4916, 0.9064], ["O", 0.5146, 0.532, 0.4488], ["O", 0.9038, 0.5168, 0.5946], ["O", 0.8024, 0.2479, 0.8195], ["O", 0.3835, 0.4804, 0.7321], ["O", 0.2396, 0.3417, 0.9025], ["Si", 0.9047, 0.762, 0.7162], ["Si", 0.0349, 0.5031, 0.4953], ["Si", 0.9944, 0.9594, 0.6651], ["O", 0.6748, 0.3171, 0.8841], ["O", 0.7749, 0.529, 0.5311], ["O", 0.8807, 0.8781, 0.4234], ["O", 0.5178, 0.8754, 0.8812], ["O", 0.6206, 0.6252, 0.9829], ["Si", 0.3702, 0.8368, 0.7792], ["Ca", 0.4586, 0.184, 0.7867], ["Si", 0.2424, 0.3289, 0.627], ["Ca", 0.7678, 0.2562, 0.9408], ["O", 0.6214, 0.1339, 0.42], ["O", 0.404, 0.3105, 0.5457], ["O", 0.556, 0.5248, 0.6789], ["O", 0.9155, 0.3572, 0.8812], ["Ca", 0.7319, 0.5102, 0.4661], ["O", 0.1356, 0.1282, 0.9949], ["O", 0.8163, 0.7058, 0.8094], ["Ca", 0.8899, 0.7089, 0.5625], ["Ca", 0.5399, 0.6752, 0.906], ["O", 0.0258, 0.7465, 0.7432], ["O", 0.1912, 0.5573, 0.6881], ["Si", 0.5287, 0.4447, 0.7191], ["Si", 0.3293, 0.1803, 0.5575], ["O", 0.3202, 0.3516, 0.6683], ["O", 0.8763, 0.8716, 0.9843], ["O", 0.1251, 0.6272, 0.4171], ["Si", 0.7751, 0.0976, 0.8166], ["O", 0.7695, 0.3132, 0.4473], ["O", 0.7749, 0.4837, 0.8331], ["O", 0.2231, 0.1537, 0.5261], ["O", 0.0613, 0.9271, 0.9087], ["O", 0.9786, 0.2497, 0.9562], ["Ca", 0.1682, 0.1528, 0.9247], ["Ca", 0.0987, 0.0239, 0.7795], ["O", 0.6222, 0.4971, 0.7535], ["O", 0.5417, 0.2161, 0.9589], ["O", 0.7482, 0.2966, 0.6652], ["O", 0.2904, 0.2058, 0.6043], ["Ca", 0.2736, 0.0011, 0.4696], ["O", 0.629, 0.023, 0.6247], ["O", 0.9564, 0.5019, 0.4522], ["Ca", 0.0787, 0.228, 0.4841], ["O", 0.3741, 0.37, 0.9878], ["O", 0.0823, 0.7536, 0.597], ["O", 0.2722, 0.8956, 0.8777], ["O", 0.4552, 0.7858, 0.9599], ["O", 0.8751, 0.0538, 0.7803], ["O", 0.2784, 0.4482, 0.5974], ["O", 0.7417, 0.0951, 0.7151], ["Ca", 0.2353, 0.686, 0.512], ["O", 0.9364, 0.0601, 0.6368], ["O", 0.1398, 0.5574, 0.8827], ["Si", 0.7891, 0.3503, 0.8562], ["Ca", 0.2139, 0.7946, 0.9376], ["Si", 0.8412, 0.0104, 0.7348], ["Ca", 0.6293, 0.711, 0.7113], ["Ca", 0.8576, 0.8901, 0.9051], ["O", 0.519, 0.4801, 0.5942], ["O", 0.3909, 0.5337, 0.8948], ["O", 0.2317, 0.5353, 0.9548], ["O", 0.9723, 0.3943, 0.524], ["O", 0.7931, 0.4598, 0.9617], ["O", 0.435, 0.3442, 0.8207], ["O", 0.291, 0.9906, 0.9601], ["O", 0.0286, 0.7036, 0.9591], ["Si", 0.8577, 0.4311, 0.556], ["Ca", 0.1004, 0.3244, 0.847], ["O", 0.8246, 0.6409, 0.7109], ["O", 0.3778, 0.3784, 0.4127], ["O", 0.4276, 0.0663, 0.5572], ["O", 0.7268, 0.0246, 0.9537], ["O", 0.0568, 0.0377, 0.4505], ["Si", 0.1906, 0.8313, 0.618], ["Ca", 0.0923, 0.556, 0.6253], ["O", 0.1687, 0.4498, 0.4857], ["O", 0.4189, 0.0934, 0.8813], ["O", 0.2827, 0.7718, 0.4498], ["O", 0.7924, 0.0095, 0.8542], ["Ca", 0.5998, 0.1638, 0.6713], ["Ca", 0.4983, 0.7664, 0.463], ["Ca", 0.3619, 0.3939, 0.4811], ["O", 0.5359, 0.2936, 0.7226], ["O", 0.7976, 0.6712, 0.8892], ["Ca", 0.4605, 0.3074, 0.8842], ["O", 0.1373, 0.9237, 0.6548], ["O", 0.9802, 0.0209, 0.712], ["O", 0.4079, 0.9461, 0.8144], ["O", 0.0345, 0.6354, 0.5162], ["Ca", 0.7912, 0.0996, 0.5912], ["O", 0.3086, 0.7108, 0.7964], ["O", 0.9301, 0.3479, 0.7363], ["Ca", 0.9487, 0.5384, 0.92], ["Ca", 0.7357, 0.2816, 0.7446], ["Si", 0.0598, 0.3505, 0.7612], ["O", 0.703, 0.7212, 0.4474], ["Ca", 0.6354, 0.8609, 0.8135], ["O", 0.3701, 0.8554, 0.5186], ["Ca", 0.8524, 0.5391, 0.7675], ["Si", 0.75, 0.6316, 0.8447], ["O", 0.6022, 0.654, 0.8418], ["O", 0.9341, 0.8231, 0.6721], ["Ca", 0.5079, 0.0078, 0.9406], ["O", 0.255, 0.2134, 0.4474], ["O", 0.6402, 0.0848, 0.7971], ["O", 0.7977, 0.3072, 0.5738], ["O", 0.3766, 0.5467, 0.532]]}, "structure_after_r2scan": {"lattice_angstrom": [[10.88, 0.0, 0.0], [0.0, 10.88, 0.0], [0.0, 0.0, 33.61]], "sites_fractional": [["Si", 0.9831, 0.9801, 0.4087], ["Si", 0.2765, 0.2628, 0.4009], ["Si", 0.0146, 0.5272, 0.4052], ["Si", 0.2276, 0.73, 0.4063], ["Si", 0.5249, 0.0256, 0.4023], ["Si", 0.7262, 0.2368, 0.4063], ["Si", 0.4785, 0.4855, 0.4022], ["Si", 0.7703, 0.7779, 0.4064], ["Si", 0.1197, 0.3732, 0.3672], ["Si", 0.3809, 0.1246, 0.3608], ["Si", 0.1232, 0.8763, 0.3663], ["Si", 0.373, 0.6311, 0.3642], ["Si", 0.6252, 0.3767, 0.3638], ["Si", 0.8741, 0.1252, 0.3682], ["Si", 0.6322, 0.8813, 0.3637], ["Si", 0.8727, 0.6313, 0.365], ["Si", 0.9976, 0.2482, 0.3254], ["Si", 0.2489, 0.9981, 0.3241], ["Si", 0.0016, 0.7514, 0.3239], ["Si", 0.2474, 0.4992, 0.3247], ["Si", 0.5025, 0.2536, 0.322], ["Si", 0.7553, 0.0046, 0.3235], ["Si", 0.503, 0.7536, 0.3244], ["Si", 0.7512, 0.5022, 0.3242], ["Si", 0.125, 0.125, 0.2832], ["Si", 0.375, 0.375, 0.2832], ["Si", 0.125, 0.625, 0.2832], ["Si", 0.375, 0.875, 0.2832], ["Si", 0.625, 0.125, 0.2832], ["Si", 0.875, 0.375, 0.2832], ["Si", 0.625, 0.625, 0.2832], ["Si", 0.875, 0.875, 0.2832], ["Si", 0.0, 0.0, 0.2428], ["Si", 0.25, 0.25, 0.2428], ["Si", 0.0, 0.5, 0.2428], ["Si", 0.25, 0.75, 0.2428], ["Si", 0.5, 0.0, 0.2428], ["Si", 0.75, 0.25, 0.2428], ["Si", 0.5, 0.5, 0.2428], ["Si", 0.75, 0.75, 0.2428], ["Si", 0.125, 0.375, 0.2023], ["Si", 0.375, 0.125, 0.2023], ["Si", 0.125, 0.875, 0.2023], ["Si", 0.375, 0.625, 0.2023], ["Si", 0.625, 0.375, 0.2023], ["Si", 0.875, 0.125, 0.2023], ["Si", 0.625, 0.875, 0.2023], ["Si", 0.875, 0.625, 0.2023], ["Si", 0.0, 0.25, 0.1618], ["Si", 0.25, 0.0, 0.1618], ["Si", 0.0, 0.75, 0.1618], ["Si", 0.25, 0.5, 0.1618], ["Si", 0.5, 0.25, 0.1618], ["Si", 0.75, 0.0, 0.1618], ["Si", 0.5, 0.75, 0.1618], ["Si", 0.75, 0.5, 0.1618], ["Si", 0.125, 0.125, 0.1214], ["Si", 0.375, 0.375, 0.1214], ["Si", 0.125, 0.625, 0.1214], ["Si", 0.375, 0.875, 0.1214], ["Si", 0.625, 0.125, 0.1214], ["Si", 0.875, 0.375, 0.1214], ["Si", 0.625, 0.625, 0.1214], ["Si", 0.875, 0.875, 0.1214], ["Si", 0.0016, 0.9969, 0.0806], ["Si", 0.249, 0.253, 0.0816], ["Si", 0.9977, 0.5025, 0.0799], ["Si", 0.2496, 0.7481, 0.0796], ["Si", 0.5035, 0.9977, 0.0805], ["Si", 0.7489, 0.2495, 0.0797], ["Si", 0.4992, 0.4984, 0.0812], ["Si", 0.7493, 0.7507, 0.0812], ["Si", 0.1227, 0.3765, 0.0397], ["Si", 0.381, 0.13, 0.043], ["Si", 0.1241, 0.8707, 0.038], ["Si", 0.3727, 0.6183, 0.0394], ["Si", 0.6228, 0.3767, 0.0393], ["Si", 0.8723, 0.1178, 0.0401], ["Si", 0.6254, 0.8706, 0.0386], ["Si", 0.8691, 0.6267, 0.0395], ["Si", 0.0184, 0.2268, 0.0026], ["Si", 0.2401, 0.0253, 0.0045], ["Si", 0.9755, 0.7622, 0.9972], ["Si", 0.2704, 0.4716, 0.9982], ["Si", 0.4805, 0.268, 0.9991], ["Si", 0.7722, 0.9722, 0.9976], ["Si", 0.515, 0.7242, 1.0], ["Si", 0.7263, 0.5214, 0.9987], ["Si", 0.3966, 0.9058, 0.5601], ["Si", 0.1487, 0.9351, 0.8694], ["O", 0.071, 0.4488, 0.7909], ["O", 0.5137, 0.7716, 0.7636], ["Ca", 0.1908, 0.7363, 0.7058], ["Si", 0.3705, 0.4371, 0.5668], ["O", 0.2582, 0.8715, 0.5775], ["O", 0.0934, 0.8495, 0.835], ["O", 0.1554, 0.3267, 0.725], ["Ca", 0.9247, 0.2333, 0.677], ["O", 0.8096, 0.8619, 0.7314], ["Si", 0.252, 0.4135, 0.7014], ["O", 0.2717, 0.7279, 0.6418], ["O", 0.7457, 0.8295, 0.5848], ["O", 0.1615, 0.0772, 0.8562], ["O", 0.497, 0.8357, 0.5877], ["Si", 0.4199, 0.9271, 0.8643], ["Ca", 0.68, 0.4184, 0.6195], ["Si", 0.6314, 0.859, 0.6134], ["O", 0.6078, 0.7619, 0.65], ["O", 0.0706, 0.3247, 0.637], ["O", 0.0919, 0.2066, 0.7871], ["O", 0.2743, 0.8633, 0.7536], ["Ca", 0.1291, 0.6463, 0.8189], ["Ca", 0.473, 0.5124, 0.8072], ["O", 0.4613, 0.9583, 0.4395], ["Ca", 0.4533, 0.6388, 0.6298], ["Si", 0.2595, 0.4683, 0.9072], ["O", 0.5109, 0.529, 0.4476], ["O", 0.8863, 0.5046, 0.5912], ["O", 0.8167, 0.2081, 0.8258], ["O", 0.3747, 0.4427, 0.7291], ["O", 0.2455, 0.3185, 0.9035], ["Si", 0.905, 0.7497, 0.7166], ["Si", 0.0315, 0.4918, 0.4925], ["Si", 0.0024, 0.9472, 0.6652], ["O", 0.6958, 0.2993, 0.888], ["O", 0.7708, 0.5326, 0.5254], ["O", 0.8776, 0.8761, 0.4209], ["O", 0.531, 0.8449, 0.8809], ["O", 0.6199, 0.6233, 0.9815], ["Si", 0.3778, 0.8007, 0.7816], ["Ca", 0.4625, 0.1342, 0.8045], ["Si", 0.2113, 0.3087, 0.6252], ["Ca", 0.7583, 0.2461, 0.9489], ["O", 0.6215, 0.1316, 0.4178], ["O", 0.376, 0.2976, 0.5449], ["O", 0.5519, 0.501, 0.6779], ["O", 0.9414, 0.3367, 0.8797], ["Ca", 0.7286, 0.5072, 0.4613], ["O", 0.1311, 0.1264, 0.9933], ["O", 0.8099, 0.6775, 0.8086], ["Ca", 0.8805, 0.6975, 0.5591], ["Ca", 0.5416, 0.6517, 0.9095], ["O", 0.0168, 0.7188, 0.7466], ["O", 0.1847, 0.5366, 0.6872], ["Si", 0.5236, 0.4205, 0.7179], ["Si", 0.3076, 0.1635, 0.556], ["O", 0.2997, 0.3258, 0.6644], ["O", 0.8731, 0.8671, 0.9813], ["O", 0.1251, 0.6235, 0.4154], ["Si", 0.7899, 0.0592, 0.8199], ["O", 0.7746, 0.3095, 0.4441], ["O", 0.7883, 0.4466, 0.8302], ["O", 0.2129, 0.1262, 0.5219], ["O", 0.0766, 0.9284, 0.9117], ["O", 0.9758, 0.2591, 0.9579], ["Ca", 0.1422, 0.1443, 0.9245], ["Ca", 0.1114, 0.9982, 0.7846], ["O", 0.6081, 0.4806, 0.7537], ["O", 0.5336, 0.2125, 0.9576], ["O", 0.7436, 0.2506, 0.6477], ["O", 0.2489, 0.1872, 0.6003], ["Ca", 0.2736, 0.9968, 0.4661], ["O", 0.6318, 0.0018, 0.6269], ["O", 0.951, 0.5039, 0.4498], ["Ca", 0.0737, 0.2182, 0.4803], ["O", 0.3738, 0.3683, 0.9865], ["O", 0.071, 0.735, 0.5964], ["O", 0.2877, 0.8756, 0.8821], ["O", 0.4498, 0.7783, 0.96], ["O", 0.8931, 0.0205, 0.7842], ["O", 0.2455, 0.4294, 0.596], ["O", 0.7769, 0.1101, 0.7207], ["Ca", 0.2295, 0.7023, 0.5175], ["O", 0.9249, 0.0434, 0.6409], ["O", 0.1553, 0.5296, 0.8786], ["Si", 0.8097, 0.322, 0.8588], ["Ca", 0.2258, 0.7958, 0.9451], ["Si", 0.861, 0.0027, 0.7369], ["Ca", 0.6256, 0.6805, 0.712], ["Ca", 0.8887, 0.8415, 0.904], ["O", 0.4885, 0.4669, 0.5932], ["O", 0.4009, 0.5049, 0.8986], ["O", 0.2203, 0.5173, 0.9537], ["O", 0.9609, 0.3873, 0.521], ["O", 0.7891, 0.4557, 0.9612], ["O", 0.4609, 0.3166, 0.8245], ["O", 0.2949, 0.9937, 0.9606], ["O", 0.0261, 0.7035, 0.956], ["Si", 0.8429, 0.4275, 0.5507], ["Ca", 0.1214, 0.3102, 0.8451], ["O", 0.8231, 0.6303, 0.7098], ["O", 0.374, 0.3769, 0.4111], ["O", 0.4119, 0.0557, 0.5611], ["O", 0.7173, 0.0285, 0.9569], ["O", 0.054, 0.0324, 0.4474], ["Si", 0.1827, 0.8128, 0.6152], ["Ca", 0.0673, 0.5388, 0.6246], ["O", 0.1538, 0.4199, 0.4798], ["O", 0.4441, 0.0697, 0.8754], ["O", 0.2762, 0.7717, 0.4501], ["O", 0.8026, 0.9622, 0.8551], ["Ca", 0.6155, 0.1286, 0.6775], ["Ca", 0.4967, 0.7643, 0.4613], ["Ca", 0.3527, 0.3916, 0.4798], ["O", 0.5523, 0.2741, 0.7202], ["O", 0.8337, 0.6308, 0.8865], ["Ca", 0.4765, 0.2915, 0.8895], ["O", 0.1397, 0.9228, 0.6475], ["O", 0.9988, 0.0035, 0.7135], ["O", 0.4102, 0.9156, 0.8154], ["O", 0.0412, 0.6219, 0.5144], ["Ca", 0.7793, 0.119, 0.5969], ["O", 0.3268, 0.6773, 0.8033], ["O", 0.9184, 0.3335, 0.7427], ["Ca", 0.9657, 0.5041, 0.9249], ["Ca", 0.7192, 0.2759, 0.7627], ["Si", 0.0579, 0.3272, 0.7618], ["O", 0.6994, 0.7177, 0.4437], ["Ca", 0.6481, 0.8243, 0.8166], ["O", 0.3908, 0.8519, 0.5157], ["Ca", 0.8843, 0.5353, 0.7658], ["Si", 0.7638, 0.5935, 0.8453], ["O", 0.6161, 0.6141, 0.8483], ["O", 0.9621, 0.8032, 0.6746], ["Ca", 0.51, 0.9989, 0.9426], ["O", 0.2559, 0.2052, 0.4448], ["O", 0.6561, 0.0538, 0.7988], ["O", 0.7688, 0.308, 0.5649], ["O", 0.3451, 0.535, 0.532]]}, "definitions": "The barrier for holes is the channel's valence edge less the insulator's, and that for electrons is the insulator's conduction edge less the channel's. By our own rule, the glass's valence edge passes over one filled level for every 20 anions, which in oxides usually puts it 0.2 to 0.7 eV under the highest, and with nitrogen can put it further. Its conduction edge passes over up to as many empty levels that are spread over fewer than ten atoms.", "run_times": ["r²SCAN and HSE06 on the channel's crystal in our DFT code (8 atoms): 26 s on 16 vCPUs (Intel Xeon).", "melt, quench and vibrations of the glass with PET-MAD, 6 runs (113 atoms): 1,828 to 2,548 s each on 4 vCPUs (AMD EPYC).", "r²SCAN relaxation of the glass in our DFT code, 6 runs (113 atoms): 233 to 663 s each on 16 vCPUs (AMD EPYC, Intel Xeon).", "levels of the glass in our DFT code, once with HSE06 and twice with dielectric-dependent PBE0, 6 runs (113 atoms): 206 to 513 s each on 16 vCPUs (AMD EPYC, Intel Xeon).", "melt and quench of the insulator on the channel with PET-MAD, 10 runs (229 atoms): 479 to 1,027 s each on 16 vCPUs (Intel Xeon).", "r²SCAN relaxation of the stack in our DFT code, 10 runs (229 atoms): 150 to 307 s each on 16 vCPUs (AMD EPYC, Intel Xeon)."]}